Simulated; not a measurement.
{"step": "CH* → C* + H*", "covered_by": "O*, 12 in the cell, or 10.7 a nm²", "face": "Mo(110)", "about": "Part of a network of reactions for the thermal atomic layer deposition of Mo on itself. The slab was cut from the crystal at rev-vdW-DF2's lattice (a = 3.149 Å), and is 6.7 Å thick, with its lowest 50% of atoms held. In rev-vdW-DF2's tests of this slab with Cl, CO and an adatom, a finer k-mesh than the energies' moved an energy of adsorption by up to 0.03 eV (1.5%), a wider cell (where the site was the same) by 0.02 eV (0.8%), and more held layers by 0.02 eV (0.9%), where the percentages are of those energies' mean size. ", "method": "Plane-wave PAW DFT in our DFT code. rev-vdW-DF2 made the structures and vibrations, from starts that learned potentials proposed, and r²SCAN+rVV10, optB88-vdW and RPBE are single points on those structures. optB88-vdW is close kin to rev-vdW-DF2, so their agreement shows little. RPBE has no dispersion, so it binds large fragments too weakly, to the slab and to each other. A star marks what is adsorbed. Energies are electronic, with no zero-point energy unless they say so. PET-MAD ran with D3 dispersion. The slab is Mo64, with its lowest 32 atoms held, in a cell of 1.12 nm² by 22.5 Å, with a dipole correction. Its k-mesh is 2×2 shifted for structures and 3×3 for energies, which are extrapolated from a Gaussian smearing of 0.2 eV. Each energy had a search for lower electronic states. rev-vdW-DF2's also tested for a magnet, and the other methods have spin only where it found one. In a bond or a structure the slab's atoms are marked (s) and the layer's (l), and z is from the slab's highest atom under the layer alone. Atoms count as bonded within 1.22 times the sum of their covalent radii plus 0.1 Å, and hollows of different stacking aren't told apart. Wavenumbers are with the slab held still, so by the reduced mass the stretch of a bond to one of its atoms is too low, by up to about half where that atom is much the lighter. The layer is held still too, so the stretch of a heavy atom's bond to one of its light atoms can be several times too low. The layer's copies are spectators, and whatever the equation names is added to them. Every structure has that same count, which stay whole on the slab but are arranged anew, and its energy is taken against the layer alone, as its own search arranged it, which needn't be the lowest way. What is added can squeeze the spectators into the rest of a small cell, which can cost more than on a wide face at this coverage. Only a metal atom that is added, bare or in a complex, may bond to spectators, and not if one of its ligands is their like. Any other bond to one counts as another species, and so as another step. Whether such a layer would form, or last at a process's temperature, isn't tested here. Each reactant and product is at its lowest found, in a cell of its own with the whole layer.", "the_layer_alone_in_rev-vdW-DF2": {"copies_by_their_bonds": {"O to 3 Mo": 11, "O to 4 Mo": 1}}, "search": "The learned potential PET-MAD began 18 scans and 40 guesses with the bonds half made, tried tops in 112 further arrangements of the spectators, and refined the lowest. DFT tried 2 of its lowest paths, and a lower one may exist. Moves between sites, of the spectators too, are taken to be faster than the step.", "known_errors": ["Against 15 barriers of small molecules on Ru, Rh, Ir and NiAl, derived from measurements (three are those of functionals that match molecular beams, one of them RPBE), the mean absolute error was 0.41 eV (46% of the mean size) in rev-vdW-DF2, 0.50 (55%) in r²SCAN+rVV10, 0.35 (39%) in optB88-vdW and 0.16 (18%) in RPBE. On average rev-vdW-DF2 put the 7 from the gas 0.56 eV (77%) too low, the 5 splittings on the surface 0.29 eV (31%) too low and the 3 recombinations 0.28 eV (22%) too high. In rev-vdW-DF2, 29 differences between them of over 0.2 eV (0.87 on average) were 58% off, and 86% had the right sign. So rev-vdW-DF2 missed our pass mark (0.2 eV and 25%, with differences under 50% off and 85% right in sign). RPBE met it. Trends between faces are barely tested. No measured case had a halogen, a precursor or a large ligand, or was on Mo or a silicide.", "That check is of clean faces. Among spectators only two values were checked, water's binding among O on Ru and CO's barrier to burning among O on Rh (with 0.44 of a layer, against the measured 0.5), and the mean absolute error was 0.18 eV (20% of the mean size) in rev-vdW-DF2, 0.33 (37%) in r²SCAN+rVV10, 0.18 (21%) in optB88-vdW and 0.27 (30%) in RPBE. These are too few for a pass.", "A lower arrangement may exist. A fragment that is no step's reactant has seldom had such a start.", "Of 161 random states and tops on covered faces, a search twice as long from another seed found one lower by over 0.1 eV for 29 (18%), by 1.12 eV at most, and only a higher one for 25. It found one for 1 of the 2 that had none.", "In 14 random cases with no spin in the narrower cells, VASP's r²SCAN+rVV10 gave the saddles' heights over their two ends within 0.008 eV of this program's on average (1.0% of their mean size), and 0.04 eV at worst."], "outcome": "The top is a saddle that was converged on DFT's forces, with a negative curvature along its mode. DFT relaxations from its two sides gave the structures before and after it. Those could stop at 0.05 eV/Å, so either may be a shelf and no true minimum.", "top_above_the_reactants_eV": {"covered": {"rev-vdW-DF2": 0.98, "r²SCAN+rVV10": 1.02, "optB88-vdW": 1.09, "RPBE": 1.21, "range": "0.23 eV, 21% of their mean size (0.11 eV without RPBE)"}, "clean": {"rev-vdW-DF2": 1.11, "r²SCAN+rVV10": 1.18, "optB88-vdW": 1.17, "RPBE": 1.24}}, "top_above_the_products_eV": {"covered": {"rev-vdW-DF2": 1.08, "r²SCAN+rVV10": 1.16, "optB88-vdW": 1.08, "RPBE": 1.13, "range": "0.08 eV, 7% of their mean size (0.08 eV without RPBE)"}, "clean": {"rev-vdW-DF2": 1.12, "r²SCAN+rVV10": 1.21, "optB88-vdW": 1.13, "RPBE": 1.08}}, "reaction_energy_eV": {"covered": {"rev-vdW-DF2": -0.1, "r²SCAN+rVV10": -0.14, "optB88-vdW": 0.01, "RPBE": 0.08, "range": "0.22 eV, of values near zero (0.15 eV without RPBE)", "signs": "differ, but only by RPBE's"}, "clean": {"rev-vdW-DF2": -0.01, "r²SCAN+rVV10": -0.03, "optB88-vdW": 0.04, "RPBE": 0.16}}, "rise_of_the_top_from_the_clean_face_eV": {"rev-vdW-DF2": 0.3, "r²SCAN+rVV10": 0.35, "optB88-vdW": 0.4, "RPBE": 0.51, "range": "0.21 eV, 54% of their mean size (0.10 eV without RPBE)", "signs": "agree"}, "rates": {"about": "By transition-state theory, at kT/h over the highest in free energy of the top and the two sides, with no tunnelling, diffusion or count of equivalent paths. Where two fragments meet, a constant is per site, and is to be multiplied by both coverages. The adsorbate's atoms vibrate harmonically on a rigid slab, with imaginary modes and those under 50 cm⁻¹ raised to that, which understates the entropy of what is loosely bound. They leave out the layer's own vibrations and the entropy of its arrangements.", "°C": [200, 300, 400], "forward": {"rev-vdW-DF2_zero_point_change_to_the_top_eV": -0.12, "rev-vdW-DF2_prefactor_over_the_top_at_300_°C_per_s": "8.7e+12", "log10_rate_constant_per_s": {"rev-vdW-DF2": [3.8, 5.4, 6.6], "r²SCAN+rVV10": [3.4, 5.1, 6.3], "optB88-vdW": [2.6, 4.5, 5.8], "RPBE": [1.3, 3.4, 4.8], "range": [2.5, 2.0, 1.8], "range_without_RPBE": [1.2, 0.9, 0.8]}}, "backward": {"rev-vdW-DF2_zero_point_change_to_the_top_eV": -0.05, "rev-vdW-DF2_prefactor_over_the_top_at_300_°C_per_s": "9.1e+12", "log10_rate_constant_per_s": {"rev-vdW-DF2": [2.0, 3.9, 5.3], "r²SCAN+rVV10": [1.1, 3.2, 4.7], "optB88-vdW": [2.0, 4.0, 5.3], "RPBE": [1.4, 3.5, 4.9], "range": [0.9, 0.8, 0.6], "range_without_RPBE": [0.9, 0.8, 0.6]}}}, "in_rev-vdW-DF2": {"apart": {"CH*": "C to 4 Mo", "C*": "C to 5 Mo", "H*": "H to 2 Mo"}, "along_the_path": {"before": {"eV_against_the_top_on_the_structures_mesh": -0.68, "parting_C1–H2_Å": 1.11, "bonded": "C to 4 Mo"}, "top": {"eV_against_the_top_on_the_structures_mesh": 0.0, "parting_C1–H2_Å": 1.48, "bonded": "C to 5 Mo; H to 2 Mo"}, "after": {"eV_against_the_top_on_the_structures_mesh": -0.89, "parting_C1–H2_Å": 2.51, "bonded": "C to 5 Mo; H to 3 Mo"}}, "at_the_top": {"bonds_to_the_slab_Å": {"C1–Mo(s)": [2.01, 2.02, 2.03, 2.08, 2.55], "H2–Mo(s)": [1.91, 2.09]}, "bader_charge_e": -1.34, "bader_charges_e": {"C1": -1.23, "H2": -0.12}, "work_function_eV": {"the_layer_alone": 5.94, "with_it": 6.01}, "wavenumbers_cm-1": "804i 318 647 719 776 1284", "to_the_nearest_spectators_Å": ["H2–O(l) 2.89", "C1–O(l) 2.98", "C1–O(l) 3.36"], "structure_Å": "C1 0.00 0.00 0.23; H2 0.18 -1.06 1.25; Mo(s) -0.05 0.09 -2.31; Mo(s) -1.52 1.37 -0.14; Mo(s) -1.41 -1.44 -0.05; Mo(s) 1.27 1.53 -0.07; Mo(s) 1.48 -1.34 -0.12; O(l) 2.82 -2.23 1.08; O(l) -2.89 0.27 0.91; O(l) -1.35 2.95 1.09"}}, "run_times": ["a search for a fragment's layers with the learned potential PET-MAD (89 atoms): 1,288 s on 16 vCPUs (AMD EPYC).", "anneals by molecular dynamics, and relaxations with a learned potential, and not DFT (76 atoms): 125 s on one shared H100.", "relaxations with a learned potential, and not DFT (76 atoms): 2 s on one shared H100.", "rev-vdW-DF2 relaxation of a slab in our DFT code, 5 runs (76 atoms): 40 to 62 s each on 16 vCPUs (AMD EPYC).", "rev-vdW-DF2 single point on a slab in our DFT code, with a search for lower electronic states, 3 runs (76 to 78 atoms): 17 to 337 s each on 16 vCPUs (AMD EPYC).", "a search for a fragment's poses with the learned potential PET-MAD (66 atoms): 46 s on 16 vCPUs (AMD EPYC).", "a search for a step's saddles with the learned potential PET-MAD, 2 runs (66 to 78 atoms): 127 to 596 s each on 16 vCPUs (AMD EPYC).", "a search for a fragment's poses among spectators with the learned potential PET-MAD (78 atoms): 179 s on 16 vCPUs (Intel Xeon).", "rev-vdW-DF2 search for a saddle and its ends in our DFT code, with the learned potential PET-MAD choosing the steps (78 atoms): 679 s on 16 vCPUs (Intel Xeon).", "r²SCAN+rVV10 single point on a slab in our DFT code, with a search for lower electronic states, 2 runs (76 to 78 atoms): 117 to 422 s each on 16 vCPUs (AMD EPYC, Intel Xeon).", "optB88-vdW single point on a slab in our DFT code, with a search for lower electronic states, 2 runs (76 to 78 atoms): 35 to 78 s each on 16 vCPUs (AMD EPYC).", "RPBE single point on a slab in our DFT code, with a search for lower electronic states, 2 runs (76 to 78 atoms): 31 to 56 s each on 16 vCPUs (AMD EPYC).", "rev-vdW-DF2 force constants of an adsorbate by finite differences in our DFT code (78 atoms): 507 s on 16 vCPUs (Intel Xeon)."]}